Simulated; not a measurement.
{"formula": "Sc4Ni13C4", "space_group": "Cmmm", "property": "optical response and colour of a metal", "method": {"name": "r²SCAN", "program": "dft", "known_error": "In our tests on 21 metals, its reflectance near 633 nm missed the measured one by 4 percentage points in the median, but by 19 to 28 in copper, TiN and AuAl₂, and in an earlier test by 38 in VN."}, "notes": ["The spectrum is that of independent particles, without local fields or spin–orbit coupling. The free electrons' damping isn't calculated, but taken as 0.1 eV. The transitions between bands are smeared by 0.1 eV, and their lifetimes, which would smooth peaks and dips, are left out.", "A reflectance is a flat surface's at normal incidence, and the colour is that of its mirror reflection in daylight. They and ε are means over polarisations. The film is free-standing and has that mean ε, and the sunlight is AM1.5G. The sphere is far smaller than the wavelength, and a value for a range is a mean over photon energy.", "The lowest plasmon is taken as the first energy at which ε₁ rises through zero with an ε₂ under 2, or under 5 if that zero is sharp. The strongest peak of energy loss can lie far higher. Over 8 eV ε₁ often grazes zero, so the plasmon can be many eV wide, and another zero could have counted. Its energy hasn't been tested against measurement."], "structure": {"cell": {"a": 11.384, "b": 11.706, "c": 3.738}, "sites": [["Sc", "4g", 0.1502, 0, 0], ["Sc", "4i", 0, 0.3171, 0], ["Ni", "2c", 0.5, 0, 0.5], ["Ni", "4e", 0.25, 0.25, 0], ["Ni", "4g", 0.3745, 0, 0], ["Ni", "8q", 0.1057, 0.1793, 0.5], ["Ni", "8q", 0.1838, 0.3927, 0.5], ["C", "4f", 0.25, 0.25, 0.5], ["C", "4j", 0, 0.0575, 0.5]], "relaxed_in": "r²SCAN", "starting_structure": "a calculated one from the Alexandria database"}, "values": {"unscreened_plasma_energy_of_free_electrons_eV": 2.22, "least_unscreened_plasma_energy_over_polarisations_eV": 1.95, "polarisation_of_plasmon_and_onset": "along b", "lowest_plasmon_eV": 13.12, "interband_onset_eV": null, "reflectance_percent": {"450 nm": 49, "550 nm": 53, "633 nm": 56, "650 nm": 56}, "permittivity_at_633_nm": {"ε1": -2.0, "ε2": 20}, "interband_ε2": {"0.5 eV": 72, "0.75 eV": 49, "1 eV": 37, "1.25 eV": 30, "1.5 eV": 23, "2 eV": 19, "3 eV": 13, "5 eV": 6.9}, "plasmonic_quality_−ε1/ε2_at_633_nm": 0.1, "colour_CIELAB": {"L*": 78, "a*": 2, "b*": 4, "C*": 4}, "sunlight_absorbed_by_an_opaque_piece_percent": 43, "daylight_through_a_10_nm_film_percent": 26, "width_of_hyperbolic_range_eV": 0.0, "absorption_of_a_small_sphere_in_water_um2_per_um3": {"400 to 700 nm": 17, "700 to 1350 nm": 5.4}, "mean_interband_ε2_from_800_to_2500_nm": 39}, "ground_state": {"method": "r²SCAN", "program": "dft", "energy_above_hull_meV_per_atom": 0, "magnetic_order": "none"}, "notes_on_the_results": {"notes": ["The free electrons' plasma energy is 2.22 eV (2.0 along a, 2.5 along b and 2.1 along c). The plasmon is given for light polarised along b, where the crystal conducts best. That polarisation's ε₁ first rises through zero at 0.91 eV, but with an ε₂ of 29 that is too damped to count as a plasmon. The lowest zero that is sharp, or has little loss, is the plasmon at 13.12 eV.", "For light polarised along b, the ε₂ of the transitions between bands is already over 1 at 0.3 eV, the lowest energy that is looked at, so no onset is given. A clear window, in which it stays under 1 just above the plasmon, is looked for only where the plasmon lies under 5 eV.", "At 633 nm, by axis, ε is −3.2 + 18i along a, −5.5 + 21i along b and 2.8 + 20i along c. Depending on the polarisation, it reflects 56% along a, 60% along b and 51% along c, a contrast of 9 points.", "The absorption of a small sphere of it in water has no strong, clear peak between 0.5 and 5 eV, but rises to 69 μm² per μm³ by 5 eV. The sphere's plasmon needs ε₁ near −3.5 and a small ε₂.", "From 0.3 eV, the lowest energy that is looked at, to 1.38 eV, ε₁ is negative for one polarisation and positive for another, and that is the widest of several such stretches. But to count as hyperbolic it has to be larger in size than ε₂ in both, and no such range is 0.05 eV wide. Within that stretch it comes nearest at 1.12 eV, where ε is −7.9 + 42i along a, 6.9 + 32i along b and −8.6 + 25i along c."]}, "run_times": {"this_property": ["r²SCAN single point with independent-particle optics (21 atoms, 252 k-points, 63-point k-mesh for the optics, 314 bands, k·p interpolation between the k-points): 2.6 min on 16 vCPUs (Intel Xeon)."]}}